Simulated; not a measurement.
{"formula": "CaPdGa", "space_group": "Pnma", "property": "optical response and colour of a metal", "method": {"name": "r²SCAN", "program": "dft", "known_error": "In our tests on 21 metals, its reflectance near 633 nm missed the measured one by 4 percentage points in the median, but by 19 to 28 in copper, TiN and AuAl₂, and in an earlier test by 38 in VN."}, "notes": ["The spectrum is that of independent particles, without local fields or spin–orbit coupling. The free electrons' damping isn't calculated, but taken as 0.1 eV. The transitions between bands are smeared by 0.1 eV, and their lifetimes, which would smooth peaks and dips, are left out.", "A reflectance is a flat surface's at normal incidence, and the colour is that of its mirror reflection in daylight. They and ε are means over polarisations. The film is free-standing and has that mean ε, and the sunlight is AM1.5G. The sphere is far smaller than the wavelength, and a value for a range is a mean over photon energy.", "The lowest plasmon is taken as the first energy at which ε₁ rises through zero with an ε₂ under 2, or under 5 if that zero is sharp. The strongest peak of energy loss can lie far higher."], "caution": "The crystal's structure or ground state is in some doubt; see the notes after the results.", "values": {"unscreened_plasma_energy_of_free_electrons_eV": 4.29, "least_unscreened_plasma_energy_over_polarisations_eV": 3.26, "polarisation_of_plasmon_and_onset": "along b", "lowest_plasmon_eV": 6.45, "interband_onset_eV": null, "reflectance_percent": {"450 nm": 51, "550 nm": 57, "633 nm": 65, "650 nm": 66}, "permittivity_at_633_nm": {"ε1": -9.3, "ε2": 12}, "interband_ε2": {"0.5 eV": 75, "0.75 eV": 42, "1 eV": 30, "1.25 eV": 25, "1.5 eV": 19, "2 eV": 11, "3 eV": 8.3, "5 eV": 4.7}, "plasmonic_quality_−ε1/ε2_at_633_nm": 0.78, "colour_CIELAB": {"L*": 81, "a*": 4, "b*": 7, "C*": 8}, "sunlight_absorbed_by_an_opaque_piece_percent": 35, "daylight_through_a_10_nm_film_percent": 38, "width_of_hyperbolic_range_eV": 0.0, "absorption_of_a_small_sphere_in_water_um2_per_um3": {"400 to 700 nm": 27, "700 to 1350 nm": 5.5}, "mean_interband_ε2_from_800_to_2500_nm": 34}, "structure": {"cell": {"a": 7.127, "b": 4.463, "c": 7.574}, "sites": [["Ca", "4c", 0.0148, 0.25, 0.1881], ["Pd", "4c", 0.2993, 0.25, 0.8957], ["Ga", "4c", 0.166, 0.25, 0.5757]], "relaxed_in": "r²SCAN", "starting_structure": "a calculated one from the Alexandria database"}, "ground_state": {"method": "r²SCAN", "program": "dft", "energy_above_hull_meV_per_atom": 0, "magnetic_order": "none"}, "notes_on_the_results": {"notes": ["The free electrons' plasma energy is 4.29 eV (4.3 along a, 5.1 along b and 3.3 along c). The plasmon is given for light polarised along b, where the crystal conducts best. With the transitions between bands, the lowest plasmon lies at 6.45 eV, where that polarisation's ε₁ rises through zero and ε₂, with the free electrons' part, is 2.6. With such a loss a zero counts only if its width is under a fifth of its energy, and this one's width is 1.19 eV. By axis, the lowest plasmons are: none under 8 eV (a zero at 6.24 eV is too damped) along a, 6.45 eV along b and none under 8 eV along c.", "For light polarised along b, the ε₂ of the transitions between bands is already over 1 at 0.3 eV, the lowest energy that is looked at, so no onset is given. A clear window, in which it stays under 1 just above the plasmon, is looked for only where the plasmon lies under 5 eV.", "At 633 nm, by axis, ε is −5.2 + 13i along a, −12 + 10i along b and −11 + 13i along c. Depending on the polarisation, it reflects 56% along a, 71% along b and 68% along c, a contrast of 15 points.", "The absorption of a small sphere of it in water has no strong, clear peak between 0.5 and 5 eV, but rises to 90 μm² per μm³ by 5 eV. The sphere's plasmon needs ε₁ near −3.5 and a small ε₂.", "From 6.24 eV to 7.70 eV, ε₁ is negative for one polarisation and positive for another. But to count as hyperbolic it has to be larger in size than ε₂ in both, and no such range is 0.05 eV wide. Within that stretch it comes nearest at 6.57 eV, where ε is 0.33 + 3.8i along a, 0.51 + 2.8i along b and −0.48 + 2.6i along c.", "The remaining notes are on the crystal's structure and ground state.", "Learned potentials relaxed some other structures of this formula and put them higher, and DFT didn't calculate them, so one may still be lower."]}, "run_times": {"this_property": ["r²SCAN single point with independent-particle optics (12 atoms, 240 k-points, 120-point k-mesh for the optics, 194 bands, k·p interpolation between the k-points): 2.9 min on 4 vCPUs (AMD EPYC)."]}}